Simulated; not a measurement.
{"formula": "RbSb2", "space_group": "C2/m", "property": "point defect", "of": {"defect": "As on Sb's site", "site": ["Sb", "4i", 0.4331, 0, 0.1847]}, "method": {"name": "r²SCAN+rVV10 supercell at one k-point, searched from several starting structures in PBEsol, corrected for its size, and set against HSE06's band edges", "program": "VASP 6.6.1, with our DFT code for the band edges and the permittivity, and pydefect 0.10.1 for the correction"}, "notes": ["Charges from +2 to −2 were calculated, in a supercell of 48 atoms whose images lie 12.0 Å apart. There, at one mean-value k-point, away from Γ, VASP relaxed 15 defect structures with PBEsol, and then, with r²SCAN+rVV10, the best at each charge that the defect held. A relaxation stops, often at its first step in the second functional, once it is predicted to gain under 4 meV more in the first or 8 meV in the second, and that gain is counted. One that runs out of steps may have up to 50 meV left. The size correction (after Kumagai and Oba) uses a static permittivity of 7.3 to 12.7 by axis. Of two sites it is on the one that is lowest at a charge of 0, by 0.02 eV in PBEsol. Its other charges were started only there, and on another site its levels may differ.", "An electron that might trap itself beside it wasn't sought. Only the nearest neighbours are listed, so longer bonds may be left out.", "The remaining notes are on the crystal's structure and ground state.", "Without spin–orbit coupling, a narrow gap in r²SCAN+rVV10 of a compound of Sb, Te, Hg or Tl can be too wide as well as too narrow."], "values": {"host_band_gap_eV": 0.88, "stable_charges": [0], "transition_levels": [], "formation_energy_with_fermi_level_at_valence_band_top_eV": {"0": 0.02}, "formation_energy_with_fermi_level_in_mid_gap_eV": 0.02, "growth_for_these_energies": {"favours_the_defect": "most", "chemical_potentials_from_elements_at_0_K_eV": {"As": -0.19, "Sb": -0.06}, "in_equilibrium_with": ["solid RbSb from the Materials Project", "solid Rb₃As₇ from the Materials Project"]}}, "structure": {"cell": {"a": 13.911, "b": 4.166, "c": 8.592, "beta": 105.25}, "sites": [["Rb", "4i", 0.1637, 0, 0.1993], ["Sb", "4i", 0.0968, 0, 0.6093], ["Sb", "4i", 0.4331, 0, 0.1847]], "relaxed_in": "r²SCAN+rVV10", "starting_structure": "a calculated one from the Materials Project"}, "ground_state": {"method": "r²SCAN+rVV10", "program": "our DFT code", "energy_above_hull_meV_per_atom": 0, "magnetic_order": "none"}, "notes_on_the_results": {"notes": ["Aligned by the mean electrostatic potential, HSE06's valence-band top lies 0.16 eV below r²SCAN+rVV10's, and its conduction-band bottom 0.13 eV above r²SCAN+rVV10's, whose gap is 0.59 eV with the supercell's settings. These values leave out spin–orbit coupling, which narrows the ground state's gap by 0.05 eV. Unless it is said below, a deep level stays put while those edges move, so its depth changes by that edge's shift.", "The defect is neutral at every Fermi level, with no level in the gap.", "At a charge of 0, it has 2 Sb at 2.66 Å, where Sb had 2 Sb at 2.83 Å."], "on_the_method": {"known_error": "This sort of defect wasn't checked systematically, but donors' levels deeper than 0.1 eV were 0.4 eV from measured ones on average, and anion vacancies' 0.6 eV; formation energies were 0.5 eV off for Schottky and Frenkel pairs, nearly all in halides, and a like calculation of neutral oxygen vacancies was 0.8 eV off."}}, "run_times": {"this_property": ["Our DFT code, r²SCAN single point, 2 runs (6 atoms): 6 s (36 k-points) and 29 s (200 k-points) on 4 vCPUs.", "Our DFT code, r²SCAN single point with band energies (6 atoms, 120 k-points, bands at 168 k-points): 10 s on 16 vCPUs (AMD EPYC).", "Our DFT code, r²SCAN single point with band energies (6 atoms, 120 k-points, bands at 35 k-points): 13 s on 4 vCPUs (AMD EPYC).", "Our DFT code, HSE06 single point with band energies (6 atoms, 80 k-points, bands at 4 k-points): 2.6 min on 16 vCPUs (AMD EPYC).", "Our DFT code, r²SCAN single point with band energies (6 atoms, 96 k-points, bands at 4 k-points): 10 s on 4 vCPUs (AMD EPYC).", "Our DFT code, r²SCAN DFPT Γ-point phonons, permittivity and Born charges with their ground state (6 atoms, 120 k-points, 605-point k-mesh for the density and further k-points of its own for the field's response): 52 s on 16 vCPUs (AMD EPYC).", "pydefect, finite-size charge corrections, 11 runs: 2 s each on 4 vCPUs (AMD EPYC), summing to 22 s.", "Its runs, timed or not, include those on the perfect crystal, and any on an element, but not those behind its hull of competing phases."]}}